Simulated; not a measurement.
{"series": "HfO2 with 6 X on cation sites, in a cell of 32 formula units, stress-free", "what_changes": "the element X", "about": "These values are gathered from the members' own records, and the series may have further members that aren't given here. A pair of members is compared in the methods that have both. The methods disagree on it if two put it in opposite orders, each by more than any stated margin, and it's otherwise too close to tell if one is within that margin. Signs are counted likewise. A percentage is null where the mean size is within the margin. Agreement between methods doesn't show that they're right.", "quantities": [{"quantity": "the monoclinic (P2₁/c) phase's energy over the polar phase's, in meV per formula unit", "methods_and_checks": ["DFT, from structures that the learned potential PET-MAD proposed. Each semilocal functional has its own relaxations, and any other method is a single point on those of r²SCAN+rVV10. The nearest checks against measurements follow, for r²SCAN+rVV10. The tetragonal phase's energy over the monoclinic's at 0 K, against the heats of that change in hot HfO2 and ZrO2: 28% too high on 2 values (mark 30%); the change is 98% off. This missed our marks. Whether the dopants with which one lab found a high remanent polarisation (Y, La, Sr, Ba, Nd, Sm and Er) favour polar over monoclinic HfO2, at 6.25%, more than those with a low one (Al, Ga, In, Mg, Co and Ni): 42 of 42 pairs go the right way. This met our marks. The order within either group wasn't tested. Which way HfO2's phases move with more Y, Sr, Ba, Mg or Ce, against experiment: 5 of 6 go the right way. This met our marks. The wrong one is Mg's."], "members": [{"member": "Si", "note": "No value, as the polar phase relaxed to a structure nearer to the tetragonal phase."}, {"member": "Ge", "note": "No value, as the polar phase relaxed to a structure nearer to the Pbcn phase."}, {"member": "Ce", "note": "No value, as the monoclinic phase distorted past our own limits for counting it as that phase."}, {"member": "Ti", "r²SCAN+rVV10": -59.0, "r²SCAN": -74.4, "PBEsol": -75.7, "LDA": -65.4, "HSE06": -84.1}, {"member": "Sn", "r²SCAN+rVV10": -31.0, "r²SCAN": -48.0, "PBEsol": -45.0, "LDA": -33.8, "HSE06": -59.0}], "agreement": {"margin": 2.0, "all methods": {"on_each_member's_sign": {"agree": 2, "disagree": 0}, "on_each_pair's_order": {"agree": 1, "disagree": 0}}, "r²SCAN against r²SCAN+rVV10": {"on_each_member's_sign": {"agree": 2, "disagree": 0}, "on_each_pair's_order": {"agree": 1, "disagree": 0}, "mean_difference": -16.2, "mean_absolute_difference_as_percent_of_the_mean_size": 36.0, "mean_absolute_difference_in_changes_between_members_as_percent_of_their_mean_size": 5.7}, "PBEsol against r²SCAN+rVV10": {"on_each_member's_sign": {"agree": 2, "disagree": 0}, "on_each_pair's_order": {"agree": 1, "disagree": 0}, "mean_difference": -15.4, "mean_absolute_difference_as_percent_of_the_mean_size": 34.1, "mean_absolute_difference_in_changes_between_members_as_percent_of_their_mean_size": 9.6}, "LDA against r²SCAN+rVV10": {"on_each_member's_sign": {"agree": 2, "disagree": 0}, "on_each_pair's_order": {"agree": 1, "disagree": 0}, "mean_difference": -4.6, "mean_absolute_difference_as_percent_of_the_mean_size": 10.2, "mean_absolute_difference_in_changes_between_members_as_percent_of_their_mean_size": 12.9}, "HSE06 against r²SCAN+rVV10": {"on_each_member's_sign": {"agree": 2, "disagree": 0}, "on_each_pair's_order": {"agree": 1, "disagree": 0}, "mean_difference": -26.5, "mean_absolute_difference_as_percent_of_the_mean_size": 59.0, "mean_absolute_difference_in_changes_between_members_as_percent_of_their_mean_size": 10.4}}}, {"quantity": "the tetragonal (P4₂/nmc) phase's energy over the polar phase's, in meV per formula unit", "methods_and_checks": ["DFT, from structures that the learned potential PET-MAD proposed. Each semilocal functional has its own relaxations, and any other method is a single point on those of r²SCAN+rVV10. The nearest checks against measurements follow, for r²SCAN+rVV10. The tetragonal phase's energy over the monoclinic's at 0 K, against the heats of that change in hot HfO2 and ZrO2: 28% too high on 2 values (mark 30%); the change is 98% off. This missed our marks. Whether the dopants with which one lab found a high remanent polarisation (Y, La, Sr, Ba, Nd, Sm and Er) favour polar over monoclinic HfO2, at 6.25%, more than those with a low one (Al, Ga, In, Mg, Co and Ni): 42 of 42 pairs go the right way. This met our marks. The order within either group wasn't tested. Which way HfO2's phases move with more Y, Sr, Ba, Mg or Ce, against experiment: 5 of 6 go the right way. This met our marks. The wrong one is Mg's."], "members": [{"member": "Si", "note": "No value, as the polar phase relaxed to a structure nearer to the tetragonal phase."}, {"member": "Ge", "note": "No value, as the polar phase relaxed to a structure nearer to the Pbcn phase."}, {"member": "Ce", "note": "Its own record lists a doubt. The cell that is listed as tetragonal is so only on average. It has distorted with the cell's own period, and only 23% of the Hf and Zr that could have eight bonds keep them. An undistorted tetragonal phase would lie higher.", "r²SCAN+rVV10": 16.7, "r²SCAN": 19.4, "PBEsol": 13.2, "LDA": 6.3, "HSE06": 23.0}, {"member": "Ti", "note": "Its own record lists a doubt. The cell that is listed as tetragonal is so only on average. It has distorted with the cell's own period, and only 50% of the Hf and Zr that could have eight bonds keep them. An undistorted tetragonal phase would lie higher.", "r²SCAN+rVV10": 29.0, "r²SCAN": 17.6, "PBEsol": 26.4, "LDA": 35.3, "HSE06": 9.9}, {"member": "Sn", "note": "Its own record lists a doubt. The cell that is listed as tetragonal is so only on average. It has distorted with the cell's own period, and only 62% of the Hf and Zr that could have eight bonds keep them. An undistorted tetragonal phase would lie higher. In r²SCAN, the tetragonal phase relaxed to a structure nearer to the polar phase.", "r²SCAN+rVV10": 55.7, "PBEsol": 49.5, "LDA": 51.6, "HSE06": 43.3}], "agreement": {"margin": 2.0, "all methods": {"on_each_member's_sign": {"agree": 3, "disagree": 0}, "on_each_pair's_order": {"agree": 2, "disagree": 1}}, "PBEsol against r²SCAN+rVV10": {"on_each_member's_sign": {"agree": 3, "disagree": 0}, "on_each_pair's_order": {"agree": 3, "disagree": 0}, "mean_difference": -4.1, "mean_absolute_difference_as_percent_of_the_mean_size": 12.1, "mean_absolute_difference_in_changes_between_members_as_percent_of_their_mean_size": 9.2}, "LDA against r²SCAN+rVV10": {"on_each_member's_sign": {"agree": 3, "disagree": 0}, "on_each_pair's_order": {"agree": 3, "disagree": 0}, "mean_difference": -2.73, "mean_absolute_difference_as_percent_of_the_mean_size": 20.5, "mean_absolute_difference_in_changes_between_members_as_percent_of_their_mean_size": 42.8}, "HSE06 against r²SCAN+rVV10": {"on_each_member's_sign": {"agree": 3, "disagree": 0}, "on_each_pair's_order": {"agree": 2, "disagree": 1}, "mean_difference": -8.4, "mean_absolute_difference_as_percent_of_the_mean_size": 37.3, "mean_absolute_difference_in_changes_between_members_as_percent_of_their_mean_size": 65.1}, "r²SCAN against r²SCAN+rVV10": {"on_each_member's_sign": {"agree": 2, "disagree": 0}, "on_each_pair's_order": {"agree": 0, "disagree": 0, "too_close_to_tell": 1}, "mean_difference": -4.35, "mean_absolute_difference_as_percent_of_the_mean_size": 30.9, "mean_absolute_difference_in_changes_between_members_as_percent_of_their_mean_size": 114.6}}}, {"quantity": "the polar phase's gap, in eV", "methods_and_checks": ["DFT, from structures that the learned potential PET-MAD proposed. Each semilocal functional has its own relaxations, and any other method is a single point on those of r²SCAN+rVV10. The gap counts a defect's level. The nearest checks against measurements follow. The HSE06 gap, against a film of Hf0.5Zr0.5O2: 6% too high on 1 value (mark 10%). This met our marks."], "members": [{"member": "Si", "note": "No value, as the polar phase relaxed to a structure nearer to the tetragonal phase."}, {"member": "Ge", "note": "No value, as the polar phase relaxed to a structure nearer to the Pbcn phase."}, {"member": "Ce", "r²SCAN+rVV10": 2.23, "r²SCAN": 2.19, "PBEsol": 1.96, "LDA": 2.01, "HSE06": 3.8}, {"member": "Ti", "r²SCAN+rVV10": 3.1, "r²SCAN": 3.14, "PBEsol": 2.72, "LDA": 2.7, "HSE06": 4.35}, {"member": "Sn", "r²SCAN+rVV10": 4.07, "r²SCAN": 4.12, "PBEsol": 3.33, "LDA": 3.43, "HSE06": 5.14}], "agreement": {"margin": 0.03, "all methods": {"on_each_member's_sign": {"agree": 3, "disagree": 0}, "on_each_pair's_order": {"agree": 3, "disagree": 0}}, "r²SCAN against r²SCAN+rVV10": {"on_each_member's_sign": {"agree": 3, "disagree": 0}, "on_each_pair's_order": {"agree": 3, "disagree": 0}, "mean_difference": 0.0167, "mean_absolute_difference_as_percent_of_the_mean_size": 1.4, "mean_absolute_difference_in_changes_between_members_as_percent_of_their_mean_size": 4.9}, "PBEsol against r²SCAN+rVV10": {"on_each_member's_sign": {"agree": 3, "disagree": 0}, "on_each_pair's_order": {"agree": 3, "disagree": 0}, "mean_difference": -0.463, "mean_absolute_difference_as_percent_of_the_mean_size": 14.8, "mean_absolute_difference_in_changes_between_members_as_percent_of_their_mean_size": 25.5}, "LDA against r²SCAN+rVV10": {"on_each_member's_sign": {"agree": 3, "disagree": 0}, "on_each_pair's_order": {"agree": 3, "disagree": 0}, "mean_difference": -0.42, "mean_absolute_difference_as_percent_of_the_mean_size": 13.4, "mean_absolute_difference_in_changes_between_members_as_percent_of_their_mean_size": 22.8}, "HSE06 against r²SCAN+rVV10": {"on_each_member's_sign": {"agree": 3, "disagree": 0}, "on_each_pair's_order": {"agree": 3, "disagree": 0}, "mean_difference": 1.3, "mean_absolute_difference_as_percent_of_the_mean_size": 41.4, "mean_absolute_difference_in_changes_between_members_as_percent_of_their_mean_size": 27.2}}}, {"quantity": "the barrier to uniform reversal by the tetragonal structure, in meV per formula unit", "methods_and_checks": ["DFT, from structures that the learned potential PET-MAD proposed. Each semilocal functional has its own relaxations, and any other method is a single point on those of r²SCAN+rVV10. A barrier is its top over the starting state, so it leaves out the larger climb from any lower structure on the way. Barriers have no measured values. The nearest checks against measurements follow, for r²SCAN+rVV10. The steepest slope of a uniform reversal's energy against its polarisation, on the route where it's least, against the coercive fields along c of (111) HfO2 films with Ce, Y or Zr: 7.7 times as large on 5 values (mark 50%). This missed our marks. Films switch by nuclei and moving walls."], "members": [{"member": "Si", "note": "No value, as the polar phase relaxed to a structure nearer to the tetragonal phase."}, {"member": "Ge", "note": "No value, as the polar phase relaxed to a structure nearer to the Pbcn phase."}, {"member": "Ce", "r²SCAN+rVV10": 40.7, "r²SCAN": 42.9, "PBEsol": 34.2, "LDA": 28.1, "HSE06": 39.0}, {"member": "Ti", "r²SCAN+rVV10": 61.5, "r²SCAN": 51.5, "PBEsol": 59.1, "LDA": 68.2, "HSE06": 48.3}, {"member": "Sn", "r²SCAN+rVV10": 70.3, "r²SCAN": 66.3, "PBEsol": 63.3, "LDA": 65.5, "HSE06": 59.4}], "agreement": {"margin": 2.0, "all methods": {"on_each_member's_sign": {"agree": 3, "disagree": 0}, "on_each_pair's_order": {"agree": 2, "disagree": 1}}, "r²SCAN against r²SCAN+rVV10": {"on_each_member's_sign": {"agree": 3, "disagree": 0}, "on_each_pair's_order": {"agree": 3, "disagree": 0}, "mean_difference": -3.93, "mean_absolute_difference_as_percent_of_the_mean_size": 9.4, "mean_absolute_difference_in_changes_between_members_as_percent_of_their_mean_size": 41.2}, "PBEsol against r²SCAN+rVV10": {"on_each_member's_sign": {"agree": 3, "disagree": 0}, "on_each_pair's_order": {"agree": 3, "disagree": 0}, "mean_difference": -5.3, "mean_absolute_difference_as_percent_of_the_mean_size": 9.2, "mean_absolute_difference_in_changes_between_members_as_percent_of_their_mean_size": 15.5}, "LDA against r²SCAN+rVV10": {"on_each_member's_sign": {"agree": 3, "disagree": 0}, "on_each_pair's_order": {"agree": 2, "disagree": 1}, "mean_difference": -3.57, "mean_absolute_difference_as_percent_of_the_mean_size": 14.0, "mean_absolute_difference_in_changes_between_members_as_percent_of_their_mean_size": 65.2}, "HSE06 against r²SCAN+rVV10": {"on_each_member's_sign": {"agree": 3, "disagree": 0}, "on_each_pair's_order": {"agree": 3, "disagree": 0}, "mean_difference": -8.6, "mean_absolute_difference_as_percent_of_the_mean_size": 15.0, "mean_absolute_difference_in_changes_between_members_as_percent_of_their_mean_size": 38.9}}}, {"quantity": "the barrier to uniform reversal across the cation planes, in meV per formula unit", "methods_and_checks": ["DFT, from structures that the learned potential PET-MAD proposed. Each semilocal functional has its own relaxations, and any other method is a single point on those of r²SCAN+rVV10. A barrier is its top over the starting state, so it leaves out the larger climb from any lower structure on the way. Barriers have no measured values. The nearest checks against measurements follow, for r²SCAN+rVV10. The steepest slope of a uniform reversal's energy against its polarisation, on the route where it's least, against the coercive fields along c of (111) HfO2 films with Ce, Y or Zr: 7.7 times as large on 5 values (mark 50%). This missed our marks. Films switch by nuclei and moving walls."], "members": [{"member": "Si", "note": "No value, as the polar phase relaxed to a structure nearer to the tetragonal phase."}, {"member": "Ge", "note": "No value, as the polar phase relaxed to a structure nearer to the Pbcn phase."}, {"member": "Ce", "r²SCAN+rVV10": 145.1, "r²SCAN": 157.3, "PBEsol": 148.3, "LDA": 146.0, "HSE06": 176.0}, {"member": "Ti", "r²SCAN+rVV10": 120.3, "r²SCAN": 134.7, "PBEsol": 119.1, "LDA": 115.7, "HSE06": 145.1}, {"member": "Sn", "r²SCAN+rVV10": 163.5, "r²SCAN": 180.5, "PBEsol": 164.2, "LDA": 158.2, "HSE06": 195.2}], "agreement": {"margin": 2.0, "all methods": {"on_each_member's_sign": {"agree": 3, "disagree": 0}, "on_each_pair's_order": {"agree": 3, "disagree": 0}}, "r²SCAN against r²SCAN+rVV10": {"on_each_member's_sign": {"agree": 3, "disagree": 0}, "on_each_pair's_order": {"agree": 3, "disagree": 0}, "mean_difference": 14.5, "mean_absolute_difference_as_percent_of_the_mean_size": 10.2, "mean_absolute_difference_in_changes_between_members_as_percent_of_their_mean_size": 11.1}, "PBEsol against r²SCAN+rVV10": {"on_each_member's_sign": {"agree": 3, "disagree": 0}, "on_each_pair's_order": {"agree": 3, "disagree": 0}, "mean_difference": 0.9, "mean_absolute_difference_as_percent_of_the_mean_size": 1.2, "mean_absolute_difference_in_changes_between_members_as_percent_of_their_mean_size": 10.2}, "LDA against r²SCAN+rVV10": {"on_each_member's_sign": {"agree": 3, "disagree": 0}, "on_each_pair's_order": {"agree": 3, "disagree": 0}, "mean_difference": -3.0, "mean_absolute_difference_as_percent_of_the_mean_size": 2.5, "mean_absolute_difference_in_changes_between_members_as_percent_of_their_mean_size": 14.4}, "HSE06 against r²SCAN+rVV10": {"on_each_member's_sign": {"agree": 3, "disagree": 0}, "on_each_pair's_order": {"agree": 3, "disagree": 0}, "mean_difference": 29.1, "mean_absolute_difference_as_percent_of_the_mean_size": 20.4, "mean_absolute_difference_in_changes_between_members_as_percent_of_their_mean_size": 16.0}}}, {"quantity": "the barrier on the lowest free path found, in meV per formula unit", "methods_and_checks": ["DFT, from structures that the learned potential PET-MAD proposed. Each semilocal functional has its own relaxations, and any other method is a single point on those of r²SCAN+rVV10. A barrier is its top over the starting state, so it leaves out the larger climb from any lower structure on the way. On a free path the rows of atoms needn't reverse in step, so its barrier depends on the cell's size. The main method is r²SCAN+rVV10. The other methods have only the saddle that is highest in the main one. Barriers have no measured values. The nearest checks against measurements follow, for r²SCAN+rVV10. The steepest slope of a uniform reversal's energy against its polarisation, on the route where it's least, against the coercive fields along c of (111) HfO2 films with Ce, Y or Zr: 7.7 times as large on 5 values (mark 50%). This missed our marks. Films switch by nuclei and moving walls."], "members": [{"member": "Si", "note": "No value, as the polar phase relaxed to a structure nearer to the tetragonal phase."}, {"member": "Ge", "note": "No value, as the polar phase relaxed to a structure nearer to the Pbcn phase."}, {"member": "Ce", "note": "Its own record lists a doubt. r²SCAN+rVV10 found no saddle near the free path's top, which was only relaxed across PET-MAD's path, and wasn't relaxed in other functionals. The free path's top lies at 1.03 eV a cell in PET-MAD and 0.82 in r²SCAN+rVV10, where an atom has moved 0.84 Å from the path. So the search is a poor guide here, and it wasn't tested that this saddle still joins the two states.", "r²SCAN+rVV10": 25.7, "HSE06": 30.6}, {"member": "Ti", "note": "Its own record lists a doubt. The structure found as the free path's top lies no higher than an end of its path in HSE06 (-14.3 meV per formula unit), so it's no top there, and isn't given as a barrier. The free path's top lies at 0.26 eV a cell in PET-MAD and 0.94 in r²SCAN+rVV10, where an atom has moved 0.08 Å from the path. So the search is a poor guide here, and it wasn't tested that this saddle still joins the two states.", "r²SCAN+rVV10": 29.3, "r²SCAN": 8.3, "PBEsol": 31.8, "LDA": 72.7}, {"member": "Sn", "note": "Its rows are in step at its top. Its own record lists a doubt. In PET-MAD the free path passes through a structure 39 meV per formula unit below both polar states. The barrier that is given counts from the start, and the climb out of that structure is larger. The structure found as the free path's top lies no higher than an end of its path in HSE06 (-12.6 meV per formula unit), so it's no top there, and isn't given as a barrier. The free path's top lies at 0.22 eV a cell in PET-MAD and 0.85 in r²SCAN+rVV10, where an atom has moved 0.16 Å from the path. So the search is a poor guide here, and it wasn't tested that this saddle still joins the two states.", "r²SCAN+rVV10": 26.5, "r²SCAN": 7.3, "PBEsol": 28.9, "LDA": 63.4}], "agreement": {"margin": 2.0, "all methods": {"on_each_member's_sign": {"agree": 3, "disagree": 0}, "on_each_pair's_order": {"agree": 0, "disagree": 0, "too_close_to_tell": 1}}, "r²SCAN against r²SCAN+rVV10": {"on_each_member's_sign": {"agree": 2, "disagree": 0}, "on_each_pair's_order": {"agree": 0, "disagree": 0, "too_close_to_tell": 1}, "mean_difference": -20.1, "mean_absolute_difference_as_percent_of_the_mean_size": 72.0, "mean_absolute_difference_in_changes_between_members_as_percent_of_their_mean_size": 64.3}, "PBEsol against r²SCAN+rVV10": {"on_each_member's_sign": {"agree": 2, "disagree": 0}, "on_each_pair's_order": {"agree": 1, "disagree": 0}, "mean_difference": 2.45, "mean_absolute_difference_as_percent_of_the_mean_size": 8.8, "mean_absolute_difference_in_changes_between_members_as_percent_of_their_mean_size": 3.6}, "LDA against r²SCAN+rVV10": {"on_each_member's_sign": {"agree": 2, "disagree": 0}, "on_each_pair's_order": {"agree": 1, "disagree": 0}, "mean_difference": 40.2, "mean_absolute_difference_as_percent_of_the_mean_size": 143.9, "mean_absolute_difference_in_changes_between_members_as_percent_of_their_mean_size": 232.1}}}, {"quantity": "the polarisation that reverses by the tetragonal structure, in μC/cm²", "methods_and_checks": ["DFT, from structures that the learned potential PET-MAD proposed. Each semilocal functional has its own relaxations, and any other method is a single point on those of r²SCAN+rVV10. The nearest checks against measurements follow, for r²SCAN+rVV10. The polarisation by the tetragonal route, against spontaneous ones inferred from Y-doped HfO2 films: 12% off on 3 values (mark 20%). This met our marks. That polarisation, against √3 times the remanent one of (111) HfO2 films with Ce, Y or Zr: 2.1 times as large on 5 values (mark 20%); the changes are 46% off; 2 of 2 go the right way. This missed our marks. A remanent value counts only the part of a film that is polar and switches."], "members": [{"member": "Si", "note": "No value, as the polar phase relaxed to a structure nearer to the tetragonal phase."}, {"member": "Ge", "note": "No value, as the polar phase relaxed to a structure nearer to the Pbcn phase."}, {"member": "Ce", "r²SCAN+rVV10": 45.6, "r²SCAN": 43.7, "PBEsol": 45.1, "LDA": 46.3}, {"member": "Ti", "r²SCAN+rVV10": 53.4, "r²SCAN": 47.5, "PBEsol": 54.3, "LDA": 59.0}, {"member": "Sn", "r²SCAN+rVV10": 48.4, "r²SCAN": 42.6, "PBEsol": 48.4, "LDA": 52.3}], "agreement": {"margin": 0.3, "all methods": {"on_each_member's_sign": {"agree": 3, "disagree": 0}, "on_each_pair's_order": {"agree": 2, "disagree": 1}}, "r²SCAN against r²SCAN+rVV10": {"on_each_member's_sign": {"agree": 3, "disagree": 0}, "on_each_pair's_order": {"agree": 2, "disagree": 1}, "mean_difference": -4.53, "mean_absolute_difference_as_percent_of_the_mean_size": 9.2, "mean_absolute_difference_in_changes_between_members_as_percent_of_their_mean_size": 51.3}, "PBEsol against r²SCAN+rVV10": {"on_each_member's_sign": {"agree": 3, "disagree": 0}, "on_each_pair's_order": {"agree": 3, "disagree": 0}, "mean_difference": 0.133, "mean_absolute_difference_as_percent_of_the_mean_size": 0.9, "mean_absolute_difference_in_changes_between_members_as_percent_of_their_mean_size": 17.9}, "LDA against r²SCAN+rVV10": {"on_each_member's_sign": {"agree": 3, "disagree": 0}, "on_each_pair's_order": {"agree": 3, "disagree": 0}, "mean_difference": 3.4, "mean_absolute_difference_as_percent_of_the_mean_size": 6.9, "mean_absolute_difference_in_changes_between_members_as_percent_of_their_mean_size": 62.8}}}, {"quantity": "the polarisation that reverses across the cation planes, in μC/cm²", "methods_and_checks": ["DFT, from structures that the learned potential PET-MAD proposed. Each semilocal functional has its own relaxations, and any other method is a single point on those of r²SCAN+rVV10. The nearest checks against measurements follow, for r²SCAN+rVV10. The polarisation by the tetragonal route, against spontaneous ones inferred from Y-doped HfO2 films: 12% off on 3 values (mark 20%). This met our marks. That polarisation, against √3 times the remanent one of (111) HfO2 films with Ce, Y or Zr: 2.1 times as large on 5 values (mark 20%); the changes are 46% off; 2 of 2 go the right way. This missed our marks. A remanent value counts only the part of a film that is polar and switches."], "members": [{"member": "Si", "note": "No value, as the polar phase relaxed to a structure nearer to the tetragonal phase."}, {"member": "Ge", "note": "No value, as the polar phase relaxed to a structure nearer to the Pbcn phase."}, {"member": "Ce", "r²SCAN+rVV10": 73.0, "r²SCAN": 74.3, "PBEsol": 73.8, "LDA": 74.6}, {"member": "Ti", "r²SCAN+rVV10": 70.6, "r²SCAN": 75.2, "PBEsol": 69.9, "LDA": 67.7}, {"member": "Sn", "r²SCAN+rVV10": 73.4, "r²SCAN": 78.0, "PBEsol": 73.2, "LDA": 71.6}], "agreement": {"margin": 0.3, "all methods": {"on_each_member's_sign": {"agree": 3, "disagree": 0}, "on_each_pair's_order": {"agree": 1, "disagree": 2}}, "r²SCAN against r²SCAN+rVV10": {"on_each_member's_sign": {"agree": 3, "disagree": 0}, "on_each_pair's_order": {"agree": 2, "disagree": 1}, "mean_difference": 3.5, "mean_absolute_difference_as_percent_of_the_mean_size": 4.8, "mean_absolute_difference_in_changes_between_members_as_percent_of_their_mean_size": 117.9}, "PBEsol against r²SCAN+rVV10": {"on_each_member's_sign": {"agree": 3, "disagree": 0}, "on_each_pair's_order": {"agree": 2, "disagree": 1}, "mean_difference": -0.0333, "mean_absolute_difference_as_percent_of_the_mean_size": 0.8, "mean_absolute_difference_in_changes_between_members_as_percent_of_their_mean_size": 53.6}, "LDA against r²SCAN+rVV10": {"on_each_member's_sign": {"agree": 3, "disagree": 0}, "on_each_pair's_order": {"agree": 2, "disagree": 1}, "mean_difference": -1.03, "mean_absolute_difference_as_percent_of_the_mean_size": 2.9, "mean_absolute_difference_in_changes_between_members_as_percent_of_their_mean_size": 160.7}}}]}